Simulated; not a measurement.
{"formula": "AgCuAl2Te4", "space_group": "I-42m", "property": "Bader charges", "method": {"name": "r²SCAN+rVV10, with Bader's analysis of the density", "program": "our DFT code", "known_error": "In our tests on over 100 crystals, our DFT code's and VASP's mean charges of an element differed by 0.01 e in the median, and by about 0.3 e at most, in perchlorates, where our DFT code's match a calculation with all the electrons."}, "notes": ["A Bader charge is not an oxidation state: in a salt it's usually smaller, and in an alloy it also counts how the atoms share the space.", "Our own script averages the atoms' charges, and gives any maximum of the density on a bond between two like atoms of a non-metal or metalloid to those atoms.", "The values leave out spin–orbit coupling.", "The remaining notes are on the crystal's structure and ground state.", "r²SCAN+rVV10 puts Cu's and Ag's filled d levels too high, so such a compound's gap is typically 0.6 to 1.1 eV too narrow, and can close.", "With spin–orbit coupling a gap in r²SCAN+rVV10 is usually too narrow, so it needn't be nearer the real one than the gap without."], "values": {"mean_charges_e": {"Ag": 0.11, "Cu": 0.22, "Al": 1.97, "Te": -1.07}, "mean_basin_volumes_Å3": {"Ag": 24.3, "Cu": 16.9, "Al": 8.9, "Te": 42.3}}, "structure": {"cell": {"a": 6.072, "c": 12.382}, "sites": [["Ag", "2a", 0, 0, 0], ["Cu", "2b", 0, 0, 0.5], ["Al", "4d", 0, 0.5, 0.25], ["Te", "8i", 0.2368, 0.2368, 0.3747]], "relaxed_in": "r²SCAN+rVV10", "starting_structure": "a calculated one from the Alexandria database"}, "ground_state": {"method": "r²SCAN+rVV10", "program": "our DFT code", "energy_above_hull_meV_per_atom": 22, "magnetic_order": "none"}, "run_times": {"this_property": ["Our DFT code, r²SCAN+rVV10 single point with Bader charges (8 atoms, 200 k-points): 31 s on 4 vCPUs (AMD EPYC)."]}}